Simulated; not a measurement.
{"formula": "BaZnAsH", "space_group": "P3m1", "property": "relaxed structure and formation energy", "method": {"name": "r²SCAN", "program": "dft", "known_error": "On compounds other than oxides and halides in our tests, it missed measured formation enthalpies by 0.06 eV per atom and volumes by 1.6% on average. Its competing phases and elements may have used any of our builds. Put on one zero, their energies agreed within 0.13 meV per atom in nine of ten, but about one magnetic run in fifty ended in another state."}, "notes": ["A learned potential took the relaxation's first steps, and DFT finished it. No distortion of lower symmetry was looked for, except any that an order of spins or orbitals brings, so the crystal may be unstable against one.", "The hull is built from a list of measured and predicted phases of these elements, in the same method. Most of those were relaxed by a learned potential and then loosely by DFT, which in a few left the potential's cell as it was.", "The formation energy leaves out zero-point energy, which matters with so much hydrogen.", "The formation energy is relative to bcc Ba, hcp Zn, black As (not its usual form) and H₂ molecules.", "Our list of phases has no other structure of this formula, so none was compared.", "The gap in r²SCAN is typically 20 to 30% too narrow, by our tests."], "structure": {"cell": {"a": 4.334, "c": 5.076}, "sites": [["Ba", "1a", 0, 0, 0], ["Zn", "1b", "1/3", "2/3", 0.4514], ["As", "1c", "2/3", "1/3", 0.545], ["H", "1b", "1/3", "2/3", 0.1139]], "relaxed_in": "r²SCAN", "before_relaxation": {"source": "a calculated one from the Alexandria database", "space_group": "P3m1", "cell": {"a": 4.374, "c": 5.098}, "sites": [["Ba", "1a", 0, 0, 0], ["Zn", "1b", "1/3", "2/3", 0.4522], ["As", "1c", "2/3", "1/3", 0.5463], ["H", "1b", "1/3", "2/3", 0.1109]]}}, "values": {"formation_energy_eV_per_atom": -0.872, "energy_above_hull_meV_per_atom": 0, "cohesive_energy_eV_per_atom": 3.05, "band_gap_eV": 1.42, "gap_is_direct": false, "least_direct_gap_eV": 1.57, "density_g_per_cm3": 5.6, "volume_Å3_per_atom": 20.64, "magnetic_order": "none", "dimensions_of_bonding": 3, "is_polar": true, "nearest_neighbours_Å": {"Zn–H": 1.71, "Zn–As": 2.55, "Ba–H": 2.57}, "neighbours": {"Ba": "3 H at 2.57 Å, 3 Zn at 3.39 Å and 3 As at 3.41 Å [3 more As at 3.73 Å]", "Zn": "1 H at 1.71 Å and 3 As at 2.55 Å [ZnHAs₃, with angles of 101 and 117°]", "As": "3 Zn at 2.55 Å and 3 Ba at 3.41 Å", "H": "1 Zn at 1.71 Å and 3 Ba at 2.57 Å"}, "lowest_mixture_of_other_formulas": [{"formula": "BaZnH4", "space_group": "Pnma", "share_of_atoms": 0.375, "formation_energy_eV_per_atom": -0.453, "structure_is_from": "Alexandria"}, {"formula": "Ba2ZnAs2", "space_group": "Ibam", "share_of_atoms": 0.312, "formation_energy_eV_per_atom": -1.166, "structure_is_from": "the Materials Project"}, {"formula": "BaZn2As2", "space_group": "Pnma", "share_of_atoms": 0.312, "formation_energy_eV_per_atom": -0.84, "structure_is_from": "the Materials Project"}], "energy_above_that_mixture_meV_per_atom": -75}, "notes_on_the_results": {"notes": ["Through its 3 As and 3 H, Ba shares edges with 6 Ba and 3 Zn, and corners with 6 Zn. Through its 3 As and 1 H, Zn shares edges with 3 Ba, and corners with 6 Ba and 6 Zn (Zn–As–Zn 117°).", "The relaxed crystal is itself among the listed phases, one from Alexandria.", "No moments survive from a start with parallel spins.", "The band gap is indirect, from a point near k = (0.02, 0, 0.5) to Γ. The least direct gap lies at A. Here k is in the reciprocal axes of the conventional cell."]}, "run_times": {"relaxation_and_ground_state": ["The learned potential PET-MAD, first guess at the structure, which DFT may not use (4 atoms): 9 s on 4 vCPUs (AMD EPYC).", "r²SCAN single point, 2 runs (4 atoms): 10 s (135 k-points, spin-polarised) and 12 s (486 k-points) on 4 vCPUs (Intel Xeon).", "r²SCAN relaxation (4 atoms, 135 k-points, 5 steps): 10 s on 4 vCPUs (Intel Xeon).", "r²SCAN single point with band energies, 3 runs (4 atoms, 135 k-points): from 6 s (bands at 8 k-points) to 10 s (bands at 104 k-points) on 4 vCPUs (Intel Xeon), summing to 23 s.", "Together these used 4.3 vCPU-minutes."]}}